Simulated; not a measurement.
{"formula": "Tl3Ce3ScS8", "space_group": "R-3m", "property": "relaxed structure and formation energy", "method": {"name": "r²SCAN+rVV10", "program": "our DFT code"}, "notes": ["A learned potential took the relaxation's first steps, and DFT finished it. No distortion of lower symmetry was looked for, except any that an order of spins or orbitals brings, so the crystal may be unstable against one.", "The values with spin–orbit coupling rest on a further run, with no atom moved and the spins started along c. All the others leave it out. In our tests on six compounds, our DFT code and VASP differed by 0.01 eV per atom on average in the coupling's effect on the formation energy.", "The hull is built from a list of measured and predicted phases of these elements, in the same method. Most of those were relaxed by a learned potential and then loosely by DFT, which in a few left the potential's cell as it was.", "In our tests the cohesive energies of 22 transition metals missed by 0.4 eV per atom on average, and a compound carries its elements' errors in proportion.", "Without spin–orbit coupling, which lowers free atoms of Tl, Pb, Bi and Po, the cohesive energy is too high.", "The states at the Fermi level are averaged over about 0.1 eV.", "A label such as S1 counts that element's sites, in the structure's order.", "Our list of phases has no other structure of this formula, so none was compared.", "r²SCAN leaves the 4f electron of trivalent Ce at the Fermi level, which can make an insulator a metal. A partly filled 4f shell has several states in r²SCAN, and a calculation can end in one that is up to 0.1 eV per atom above the lowest.", "r²SCAN+rVV10 can give a metal moments that are too large, or that the real one lacks, and can choose the wrong order.", "The moment on Ce is the spin alone, without the orbital moment, which opposes the spin and is usually larger."], "caution": "Some of these results are doubtful; see the notes after them.", "values": {"formation_energy_eV_per_atom": -1.703, "energy_above_hull_meV_per_atom": 51, "cohesive_energy_eV_per_atom": 4.96, "band_gap_eV": 0.0, "states_at_fermi_level_per_eV_per_atom": 0.99, "unenhanced_sommerfeld_coefficient_mJ_per_K2_per_mol_of_atoms": 2.33, "density_g_per_cm3": 5.26, "volume_Å3_per_atom": 28.1, "magnetic_order": "antiferromagnetic", "kind_of_order_is_decided_in_this_method": false, "net_moment_μB_per_formula_unit": 0.0, "formation_energy_with_spin_orbit_eV_per_atom": -1.672, "band_gap_with_spin_orbit_eV": 0.0, "states_at_fermi_level_with_spin_orbit_per_eV_per_atom": 0.99, "dimensions_of_bonding": 3, "is_polar": false, "nearest_neighbours_Å": {"Sc–S": 2.64, "Ce–S": 2.8, "Tl–S": 3.19}, "neighbours": {"Tl": "6 S (2 at 3.19 and 4 at 3.22 Å) [TlS₆ octahedron, angles 73 to 107°]", "Ce": "6 S at 2.80 Å [CeS₆ octahedron, angles 81 to 99°]", "Sc": "6 S at 2.64 Å [ScS₆ octahedron, angles 87 to 93°]", "S1": "3 Ce at 2.80 Å and 3 Tl at 3.19 Å", "S2": "1 Sc at 2.64 Å, 2 Ce at 2.80 Å and 2 Tl at 3.22 Å"}, "lowest_mixture_of_other_formulas": [{"formula": "Ce3S5", "space_group": "Pnma", "share_of_atoms": 0.356, "formation_energy_eV_per_atom": -2.321, "structure_is_by_analogy": true}, {"formula": "TlScS2", "space_group": "P6_3/mmc", "share_of_atoms": 0.267, "formation_energy_eV_per_atom": -1.608, "structure_is_from": "the Materials Project"}, {"formula": "Tl4CeS4", "space_group": "C2/m", "share_of_atoms": 0.2, "formation_energy_eV_per_atom": -1.008, "structure_is_from": "Alexandria"}, {"formula": "TlCeS2", "space_group": "R-3m", "share_of_atoms": 0.178, "formation_energy_eV_per_atom": -1.677, "structure_is_by_analogy": true}], "energy_above_that_mixture_meV_per_atom": 51}, "structure": {"cell": {"a": 8.097, "c": 22.273}, "sites": [["Tl", "9d", 0.5, 0, 0.5], ["Ce", "9e", 0.5, 0, 0], ["Sc", "3a", 0, 0, 0], ["S", "6c", 0, 0, 0.2644], ["S", "18h", 0.1576, 0.8424, 0.0645]], "relaxed_in": "r²SCAN+rVV10", "before_relaxation": {"source": "a calculated one from the Alexandria database", "space_group": "R-3m", "cell": {"a": 8.151, "c": 22.539}, "sites": [["Tl", "9d", 0.5, 0, 0.5], ["Ce", "9e", 0.5, 0, 0], ["Sc", "3a", 0, 0, 0], ["S", "6c", 0, 0, 0.2655], ["S", "18h", 0.1578, 0.8422, 0.0633]]}}, "notes_on_the_results": {"notes": ["Through its 6 S, Tl shares edges with 4 Tl, 4 Ce and 2 Sc, and corners with 6 Ce. Through its 6 S, Ce shares edges with 4 Tl, 4 Ce and 2 Sc, and corners with 6 Tl. Through its 6 S, Sc shares edges with 6 Tl and 6 Ce.", "The formation energy is relative to hcp Tl, fcc Ce, hcp Sc (ferromagnetic in r²SCAN+rVV10, unlike the real metal; the moments lower that metal by about 40 meV per Sc atom) and orthorhombic S₈.", "The magnetic order is undecided, since the lowest states are too close to rank with confidence.", "The magnetic order is in doubt, since the runs that ranked the orders may have filled the orbitals differently.", "Any gap is under 0.05 eV. Its Fermi level lies less than 0.1 eV above a gap of about 0.7 eV, with 4 electrons between them for every 30 atoms, and less than 0.1 eV below a gap of about 0.7 eV, with 2 holes between them for every 30 atoms."], "on_the_method": {"known_error": "On compounds with a large volume per atom in our tests, it missed measured formation enthalpies by 0.06 eV per atom and volumes by 1.7% on average. Its competing phases and elements may have used any of our builds. Put on one zero, their energies agreed within 0.13 meV per atom in nine of ten, but about one magnetic run in fifty ended in another state."}}, "run_times": {"relaxation_and_ground_state": ["The learned potential PET-MAD, first guess at the structure, which DFT may not use (15 atoms): 14 s on 4 vCPUs (AMD EPYC).", "Our DFT code, r²SCAN+rVV10 single point (15 atoms, 25 k-points, spin-polarised): 53 s on 4 vCPUs (AMD EPYC).", "Our DFT code, r²SCAN+rVV10 single point, 5 runs (spin-polarised, light settings): from 20 s (15 atoms, 108 k-points) to 1.8 min (30 atoms, 54 k-points) on 16 vCPUs (AMD EPYC), summing to 4.0 min.", "Our DFT code, r²SCAN+rVV10 relaxation, 4 runs (spin-polarised): from 60 s (15 atoms, 6×6×6 k-mesh, 2 steps) to 9.3 min (30 atoms, 108 k-points, 4 steps) on 16 vCPUs (AMD EPYC), summing to 15 min.", "Our DFT code, r²SCAN+rVV10 single point (15 atoms, 108 k-points, light settings): 10 s on 4 vCPUs (AMD EPYC).", "Our DFT code, r²SCAN+rVV10 single point with band energies (30 atoms, 108 k-points, bands at 106 k-points, spin-polarised): 8.8 min on 16 vCPUs (AMD EPYC).", "Our DFT code, r²SCAN+rVV10 single point with density of states (30 atoms, 24 k-points, 192-point k-mesh for the density of states, spin-polarised): 2.7 min on 16 vCPUs (AMD EPYC).", "Our DFT code, r²SCAN+rVV10+SOC single point with density of states (30 atoms, 24 k-points, 192-point k-mesh for the density of states): 33 min on 16 vCPUs (AMD EPYC).", "Together these used 17 vCPU-hours."]}}